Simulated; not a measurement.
{"formula": "BaCaZn2In2", "space_group": "P-3m1", "property": "orbital make-up of the electronic states", "method": {"name": "r²SCAN, with Löwdin's projections of the states", "program": "our DFT code", "known_error": "In our tests on 61 crystals, our DFT code and VASP agreed within 0.05 eV on a centre and 1 point on a share nine times in ten, but another choice of orbitals often changes a share by 10 to 60% of itself, and typically moves a centre by 0.1 eV, or by 0.3 for an early metal's d and 0.7 for a metal's p."}, "notes": ["Our DFT code projects the states on free atoms' orbitals, made orthogonal by Löwdin's method, and our own script averages over energy, so counts and shares are approximate.", "A shell's centre is the mean energy of the middle 80% of its filled states, over all its element's atoms, and its marks are the means around their 10% and 90% points. Its count includes its share of the bonds, so a formally empty shell has one too.", "In our tests against measurement (in arXiv:1505.05245 and arXiv:2007.11150), r²SCAN put the d states of Zn and Cd 1.6 to 3.2 eV too high.", "Energies are from the Fermi level, and states are counted down to −17 eV. A shell may have gaps between its marks, so its centre is a mean and needn't be a level. Weight in a distant band can pull a mark far out, and the centre too.", "Densities of states are of both spins, and are converged to about 5%, except beside narrow peaks and in dips. Those at the Fermi level are averaged over about 0.1 eV, so beside a steep edge they take in its tail.", "The rest of the states lies in shells that aren't named, such as most elements' outer s, or in no orbital, as between the atoms. Most metals' empty p shells aren't projected on, so their neighbours' counts and shares take in part of that weight.", "The empty d shells of Ba and Ca are projected on for the shares, and not for the counts.", "The d shells of Ba and Ca are wide enough to take in part of the neighbours' states, so their weight at the Fermi level can be too high.", "These states are calculated without spin–orbit coupling, which would split Ba 5p and In 5p."], "structure": {"cell": {"a": 4.806, "c": 8.19}, "sites": [["Ba", "1a", 0, 0, 0], ["Ca", "1b", 0, 0, 0.5], ["Zn", "2d", "1/3", "2/3", 0.3097], ["In", "2d", "1/3", "2/3", 0.7001]], "relaxed_in": "r²SCAN", "starting_structure": "a calculated one from the Alexandria database"}, "values": {"filled_shells": {"Ba 5p": {"electrons_per_atom": 6.0, "centre_eV": -14.04, "lower_mark_eV": -14.2, "upper_mark_eV": -14.0}, "Zn 3d": {"electrons_per_atom": 10.0, "centre_eV": -7.31, "lower_mark_eV": -7.5, "upper_mark_eV": -7.2}, "In 5s": {"electrons_per_atom": 1.6, "centre_eV": -5.49, "lower_mark_eV": -7.6, "upper_mark_eV": -2.6}, "In 5p": {"electrons_per_atom": 3.4, "centre_eV": -1.7, "lower_mark_eV": -5.1, "upper_mark_eV": -0.4}}, "states_at_the_fermi_level_per_eV_per_atom": 0.36, "mean_states_per_eV_per_atom_in_ranges_from_the_fermi_level": {"−1.5 to 0 eV": 0.57, "−0.3 to 0 eV": 0.37, "0 to 0.3 eV": 0.39, "0 to 1.5 eV": 0.44}, "shares_at_the_fermi_level_percent": {"In 5p": 44, "Ba 5d": 28, "Ca 3d": 13, "In 5s": 1, "Zn 3d": 1, "the rest": 12}, "states_at_the_fermi_level_per_eV_per_atom_of_its_element": {"Ba 5d": 0.61, "Ca 3d": 0.29, "Zn 3d": 0.007, "In 5s": 0.016, "In 5p": 0.48}}, "ground_state": {"method": "r²SCAN", "program": "our DFT code", "energy_above_hull_meV_per_atom": 15, "magnetic_order": "none"}, "notes_on_the_results": {"notes": ["Within 1.5 eV of the Fermi level the density of states, per eV and atom and averaged over about 0.1 eV, is highest (0.88) at −0.65 eV. It stays above half of that from −1.38 to −0.33 eV. Within 1.5 eV of the Fermi level it is lowest (0.35) at +0.85 eV."]}, "run_times": {"this_property": ["Our DFT code, r²SCAN single point with density of states, 2 runs (6 atoms, 405 k-points, 2,048-point k-mesh for the density of states): 12 to 14 s each on 16 vCPUs (AMD EPYC).", "Of these, the runs added for the analysis of the shells (methods run: r²SCAN) used 3.2 vCPU-minutes.", "Of these, the runs added for the analysis of the Fermi level (methods run: r²SCAN) used 3.7 vCPU-minutes.", "A calculation may also rest on runs that weren't added for it."]}}